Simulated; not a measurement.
{"formula": "Na2LiCoF6", "space_group": "I4/m", "property": "effective masses", "method": {"name": "r²SCAN+U without spin–orbit coupling or phonons, as the bare bands' conductivity masses, averaged over each edge's carriers at 300 K", "program": "The DFT code and BoltzTraP2 26.3.1"}, "notes": ["A carrier's mass is the harmonic mean over directions.", "The distance to the next band is the least at one k-point, among the states within 0.1 eV of the edge.", "Coordinates of k are in the reciprocal axes of the conventional cell.", "The remaining notes are on the crystal's structure and ground state.", "In a compound of low-spin Fe, Co or Ni without moments, the gap in r²SCAN+U can be too wide as well as too narrow."], "caution": "Some of these results are doubtful; see the notes after them.", "values": {"electron_mass_mₑ": 7.7, "electron_masses_by_direction_mₑ": {"in the ab plane": 8.7, "along c": 6.2}, "electron_density_of_states_mass_mₑ": 8.0, "effective_density_of_conduction_states_at_300_K_per_cm3": 5.7e+20, "conduction_bottom_at": "zone-boundary point k = (0, 0, 1)", "distance_to_the_next_conduction_band_eV": 0.11, "hole_mass_mₑ": 6.3, "hole_masses_by_direction_mₑ": {"in the ab plane": 4.5, "along c": 28}, "hole_density_of_states_mass_mₑ": 13, "effective_density_of_valence_states_at_300_K_per_cm3": 1.1e+21, "valence_top_at": "near k = (0.5, 0.5, 0.5)", "distance_to_the_next_valence_band_eV": 0.0}, "structure": {"cell": {"a": 5.256, "c": 7.614}, "sites": [["Na", "4d", 0, 0.5, 0.25], ["Li", "2a", 0, 0, 0], ["Co", "2b", 0, 0, 0.5], ["F", "4e", 0, 0, 0.2589], ["F", "8h", 0.2008, 0.3195, 0]], "relaxed_in": "r²SCAN+U (U = 2.3 eV on Co)", "starting_structure": "a calculated one from the Open Quantum Materials Database"}, "ground_state": {"method": "r²SCAN+U", "program": "dft", "energy_above_hull_meV_per_atom": 13, "magnetic_order": "none"}, "notes_on_the_results": {"notes": ["The remaining notes are on the crystal's structure and ground state.", "The crystal's relaxation began in space group Fm-3m with 10 atoms in the primitive cell, and didn't keep that symmetry."], "on_the_method": {"known_error": "We have no test on bands as narrow as its electrons' and holes', whose masses depend strongly on the functional and the U, and whose real carriers often hop as small polarons."}}, "run_times": {"this_property": ["r²SCAN+U single point with band energies, 5 runs (10 atoms, 7×7×7 k-mesh): from 8 s (bands at 292 k-points) to 14 s (bands at 320 k-points) on 16 vCPUs (Intel Xeon), summing to 57 s.", "r²SCAN+U single point with band energies (10 atoms, 7×7×7 k-mesh, bands at 1 k-point): 15 s on 4 vCPUs (Intel Xeon).", "BoltzTraP2, band interpolation and Boltzmann transport (10 atoms, 5 bands, 525 irreducible k-points): 13 s on 4 vCPUs (AMD EPYC).", "Together these used 17 vCPU-minutes."]}}